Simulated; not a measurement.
{"formula": "ScTi2GaN", "space_group": "P4/mmm", "property": "electric field gradients and quadrupole couplings", "method": {"name": "r²SCAN", "program": "dft", "known_error": "In our tests on 74 crystals, none a known magnet or with a U, 83 quadrupole couplings lay typically 10% from the measured ones, but small ones can be far off, and in four salts with nearly degenerate d orbitals Fe's Mössbauer splittings were mostly 1.6 to 3 times too large."}, "notes": ["The gradients are for atoms at rest. Vzz is the tensor's principal value of largest size. A coupling is the size of eQVzz/h, for the isotope's tabulated quadrupole moment Q (Stone, IAEA, INDC(NDS)-0833, 2021)."], "caution": "Some of these results are doubtful; see the notes after them.", "values": {"sites": {"Sc": {"Vzz_1e21_V_per_m2": -6.11, "asymmetry": 0.02, "isotope": "45Sc", "quadrupole_coupling_size_MHz": 32.5, "highest_NQR_line_MHz": 6.96}, "Ti": {"Vzz_1e21_V_per_m2": -10.6, "asymmetry": 0.28, "isotope": "49Ti", "quadrupole_coupling_size_MHz": 63.1, "highest_NQR_line_MHz": 13.4}, "Ga": {"Vzz_1e21_V_per_m2": 1.18, "asymmetry": 0.14, "Vzz_axis": "along c", "isotope": "69Ga", "quadrupole_coupling_size_MHz": 4.87, "highest_NQR_line_MHz": 2.44}, "N": {"Vzz_1e21_V_per_m2": 0.94, "asymmetry": 0.58, "isotope": "14N", "quadrupole_coupling_size_MHz": 0.463, "highest_NQR_line_MHz": 0.413}}}, "structure": {"cell": {"a": 4.105, "c": 4.357}, "sites": [["Sc", "1a", 0, 0, 0], ["Ti", "2e", 0, 0.5, 0.5], ["Ga", "1c", 0.5, 0.5, 0], ["N", "1b", 0, 0, 0.5]], "relaxed_in": "r²SCAN", "starting_structure": "a calculated one from the Alexandria database"}, "ground_state": {"method": "r²SCAN", "program": "dft", "energy_above_hull_meV_per_atom": 103, "magnetic_order": "ferrimagnetic", "kind_of_order_is_decided_in_this_method": false}, "notes_on_the_results": {"notes": ["Among the atoms of Ga, Vzz lies along 2 different directions.", "By Löwdin's projections, Ga's p orbital along the axis of Vzz holds 0.95 electrons, and the two across it 0.95 each on average. These counts move charge from anions to cations, so they compare only between sites with like neighbours, and to about 0.03 electron. In our tests an imbalance of under 0.2 electron followed the gradient poorly.", "At Sc, Ti and N, a coarser mesh of k-points may change the gradient by up to a quarter, or by 0.04 × 10²¹ V/m² where it is small.", "The gradients are those of the magnetic state, whose order, uneven filling of the orbitals or slight distortion can give a site a gradient or an asymmetry that the structure's symmetry forbids. Where it makes a site's atoms differ, the largest is given. Vzz runs from −10.6 to −10.0 at Ti and from +0.90 to +0.94 at N. An NQR line leaves out the hyperfine field of that order, which would split it.", "The remaining notes are on the crystal's structure and ground state.", "The magnetic order is undecided, since the lowest states are too close to rank with confidence. DFT often gives a metal weak moments that the real one lacks, so this one's may not be real.", "In its magnetic order, a distortion strains the crystal by up to 0.5%, which is averaged out in the structure that is given."]}, "run_times": {"this_property": ["r²SCAN single point with electric field gradients, 2 runs (10 atoms, spin-polarised): 46 s (1,296 k-points) and 2.1 min (2,600 k-points) on 16 vCPUs (AMD EPYC).", "r²SCAN single point (10 atoms, 576 k-points, spin-polarised): 33 s on 16 vCPUs (AMD EPYC).", "Together these used 54 vCPU-minutes."]}}